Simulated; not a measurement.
{"formula": "YNi4", "space_group": "C2/m", "property": "electric field gradients and quadrupole couplings", "method": {"name": "r²SCAN", "program": "our DFT code", "known_error": "In our tests on 74 crystals, none a known magnet or with a U, 83 quadrupole couplings lay typically 10% from the measured ones, but small ones can be far off, and in four salts with nearly degenerate d orbitals Fe's Mössbauer splittings were mostly 1.6 to 3 times too large."}, "notes": ["The gradients are for atoms at rest. Vzz is the tensor's principal value of largest size. A coupling is the size of eQVzz/h, for the isotope's tabulated quadrupole moment Q (Stone, IAEA, INDC(NDS)-0833, 2021). A site's number counts its element's sites in the structure's order.", "The gradient at Ni1, Ni2, Ni3 and Ni4 is less sure than the known error says. In our repeats of gradients over 0.3 × 10²¹ V/m² that passed our other checks, our DFT code's and VASP's sizes differed by over a quarter at 17 of 48 sites of Ni and 12 of 44 of Ir, against 4% of all others.", "The gradients are those of the magnetic state, whose order, uneven filling of the orbitals or slight distortion can give a site a gradient or an asymmetry that the structure's symmetry forbids. Where it makes a site's atoms differ, the largest is given. An NQR line leaves out the hyperfine field of that order, which would split it."], "caution": "Some of these results are doubtful; see the notes after them.", "structure": {"cell": {"a": 4.813, "b": 8.447, "c": 10.114, "beta": 99.44}, "sites": [["Y", "2a", 0, 0, 0], ["Y", "4i", 0.13, 0, 0.3567], ["Ni", "4g", 0, 0.3347, 0], ["Ni", "4i", 0.4301, 0, 0.8002], ["Ni", "8j", 0.1321, 0.3206, 0.4027], ["Ni", "8j", 0.1847, 0.2502, 0.8041]], "relaxed_in": "r²SCAN", "starting_structure": "a guess, made by putting other elements into another crystal's structure, and relaxing or resizing it with learned potentials"}, "values": {"sites": {"Y1": {"Vzz_1e21_V_per_m2": 6.79, "asymmetry": 0.01}, "Y2": {"Vzz_1e21_V_per_m2": 6.65, "asymmetry": 0.34}, "Ni1": {"Vzz_1e21_V_per_m2": 1.25, "asymmetry": 0.32, "Vzz_axis": "at 31° to its shortest bond (to Ni)", "isotope": "61Ni", "quadrupole_coupling_size_MHz": 4.88, "highest_NQR_line_MHz": 2.48}, "Ni2": {"Vzz_1e21_V_per_m2": -2.27, "asymmetry": 0.63, "Vzz_axis": "along b", "isotope": "61Ni", "quadrupole_coupling_size_MHz": 8.9, "highest_NQR_line_MHz": 4.74}, "Ni3": {"Vzz_1e21_V_per_m2": 1.28, "asymmetry": 0.22, "Vzz_axis": "at 78° to its shortest bond (to Ni)", "isotope": "61Ni", "quadrupole_coupling_size_MHz": 5.02, "highest_NQR_line_MHz": 2.53}, "Ni4": {"Vzz_1e21_V_per_m2": -2.09, "asymmetry": 0.72, "Vzz_axis": "at 60° to its shortest bond (to Ni)", "isotope": "61Ni", "quadrupole_coupling_size_MHz": 8.19, "highest_NQR_line_MHz": 4.43}}}, "ground_state": {"method": "r²SCAN", "program": "our DFT code", "energy_above_hull_meV_per_atom": 19, "magnetic_order": "ferromagnetic", "kind_of_order_is_decided_in_this_method": false}, "notes_on_the_results": {"notes": ["By Löwdin's projections, Ni2's d orbitals hold 8.84 electrons, and dxy + dx²−y² − (dxz + dyz)/2 − dz² is +0.10, with z along the axis of Vzz; Ni3's d orbitals hold 8.88 electrons, and dxy + dx²−y² − (dxz + dyz)/2 − dz² is 0.00, with z along the axis of Vzz; Ni4's d orbitals hold 8.84 electrons, and dxy + dx²−y² − (dxz + dyz)/2 − dz² is +0.09, with z along the axis of Vzz. These counts move charge from anions to cations, so they compare only between sites with like neighbours, and to about 0.03 electron. A positive imbalance makes Vzz more positive, but uneven p orbitals, which aren't counted, often outweigh it.", "At Y1 and Y2, a coarser mesh of k-points may change the gradient by up to a quarter, or by 0.04 × 10²¹ V/m² where it is small.", "The remaining notes are on the crystal's structure and ground state.", "The magnetic order is undecided, since the lowest states are too close to rank with confidence. DFT often gives a metal weak moments that the real one lacks, so this one's may not be real."]}, "run_times": {"this_property": ["Our DFT code, r²SCAN single point with electric field gradients, 2 runs (15 atoms, spin-polarised): 2.2 min (432 k-points) and 4.5 min (1,014 k-points) on 16 vCPUs (Intel Xeon).", "Our DFT code, r²SCAN single point (15 atoms, 432 k-points, spin-polarised): 2.0 min on 16 vCPUs (Intel Xeon).", "Together these used 2.3 vCPU-hours."]}}